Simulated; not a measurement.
{"formula": "Rb2ZrCl2F4", "space_group": "C2/m", "property": "electric field gradients and quadrupole couplings", "method": {"name": "r²SCAN", "program": "dft", "known_error": "In our tests on 74 crystals, 83 quadrupole couplings of various elements lay typically 10% from the measured ones, and within 25% four times in five, though small ones can be far off."}, "notes": ["The gradients are for atoms at rest. Vzz is the tensor's principal value of largest size. A coupling is the size of eQVzz/h, for the isotope's tabulated quadrupole moment Q (Stone, IAEA, INDC(NDS)-0833, 2021).", "The remaining notes are on the crystal's structure and ground state.", "The gap of a halide in r²SCAN is typically 25 to 35% too narrow, by our tests."], "caution": "Some of these results are doubtful; see the notes after them.", "structure": {"cell": {"a": 12.402, "b": 6.302, "c": 5.207, "beta": 93.78}, "sites": [["Rb", "4i", 0.3623, 0, 0.3505], ["Zr", "2a", 0, 0, 0], ["Cl", "4i", 0.1858, 0, 0.8244], ["F", "8j", 0.0478, 0.2309, 0.2443]], "relaxed_in": "r²SCAN", "starting_structure": "a calculated one from the Alexandria database"}, "values": {"sites": {"Rb": {"Vzz_1e21_V_per_m2": 2.79, "asymmetry": 0.66, "isotope": "87Rb", "quadrupole_coupling_size_MHz": 9.02, "highest_NQR_line_MHz": 4.83}, "Zr": {"Vzz_1e21_V_per_m2": 17.6, "asymmetry": 0.35, "isotope": "91Zr", "quadrupole_coupling_size_MHz": 74.8, "highest_NQR_line_MHz": 21.9}, "Cl": {"Vzz_1e21_V_per_m2": 6.27, "asymmetry": 0.06, "Vzz_axis": "towards a neighbouring Zr", "isotope": "35Cl", "quadrupole_coupling_size_MHz": 12.4, "highest_NQR_line_MHz": 6.2}, "F": {"Vzz_1e21_V_per_m2": -2.07, "asymmetry": 0.99}}}, "ground_state": {"method": "r²SCAN", "program": "dft", "energy_above_hull_meV_per_atom": 40, "magnetic_order": "none"}, "notes_on_the_results": {"notes": ["By Löwdin's projections, Cl's p orbital along the axis of Vzz holds 1.78 electrons, and the two across it 1.91 each on average. These counts move charge from anions to cations, so they compare only between sites with like neighbours, and to about 0.03 electron. In our tests an imbalance of under 0.2 electron followed the gradient poorly.", "Where the asymmetry is near 1, Vzz's sign and axis say little."]}, "run_times": {"this_property": ["r²SCAN single point with electric field gradients (9 atoms, 192 k-points): 17 s on 4 vCPUs (Intel Xeon).", "r²SCAN single point (9 atoms, 192 k-points): 19 s on 4 vCPUs (Intel Xeon).", "Together these used 2.4 vCPU-minutes."]}}